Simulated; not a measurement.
{"subject": "A step of wet etching: the Si–O bond of Si(OH)₃–OSi(OH)₃, attacked in water by F⁻, with 3 further water molecules", "context": "The cluster is a free molecule that stands for one site of SiO₂, with no lattice to hold it. The etchant is met in ammonium fluoride and buffered HF. Clusters and etchants are crossed systematically, so this needn't be a workable etch, and one step's rate isn't a film's etch rate.", "cluster_smiles": "O[Si](O)(O)[O:2][Si:1](O)(O)O", "etchant_smiles": "[F-:3]", "numbered_atoms": "1 is the centre, 2 leaves it, and 3 or an atom like it attacks. Protons on N, O, S and halogens are free to move, so the names are of the starting forms.", "total_charge": -1, "method": {"search": "A learned potential (OrbMol-v2), with a correction for the solvent that we fitted to DFT, searched at random for the complexes, intermediates and saddles, with protons passing directly or by way of the other molecules. It kept only paths on which the named etchant breaks the named bond, though a water may bind the centre too, and which leave the cluster's other bonds whole. So an attack by another of the molecules, on another bond or on a capping group may be faster. Most of that search ran on a quicker network that we taught to copy the potential, which then refined the lowest. All structures are closed shells, so no path by way of radicals, or of the solid's own electrons and holes, was searched.", "structures_and_vibrations": "B3LYP-D4 in PySCF, in a C-PCM continuum of water with SMD's radii (but at least 2 Å for metals), then converged the lowest candidates, followed each saddle downhill to both its ends by relaxations in short steps, and gave the vibrations, by differences of its forces. Its basis is def2-SVP on H to F, and def2-TZVP on heavier atoms without the main groups' f functions, with diffuse functions on N, chalcogens and halogens. Every structure, vibration and energy here is from DFT or beyond. ", "energies": "Final energies are single points by PySCF, in the def2-TZVPD basis with density fitting, in SMD's continuum of water at 25 °C, with SMD18's radii for Br and I and at least 2 Å for each metal. Elements past Kr have def2's scalar-relativistic core potentials, and there is no other relativity, no spin–orbit coupling and no counterpoise correction. The second continuum is C-PCM, with 1.2 times the van der Waals radii (1.32 Å for H, and at least 2.4 Å for metals) and no surface tensions. The values in a vacuum are on the same structures. There most ions with two or more negative charges don't bind their last electrons, which only the basis holds in. CCSD(T) is a composite estimate of its basis limit in a vacuum, with ωB97M-V's solvation energy added: Hartree–Fock in quadruple zeta, MP2's correlation extrapolated from triple and quadruple zeta (both by PySCF), and Psi4's DLPNO-CCSD(T) less its local MP2 in triple zeta, with its normal cut-offs, but for a tight one on pairs and looser ones on triples. The bases are jun-cc-pV(n+d)Z for H, B to F and Al to Cl, cc-pwCVnZ for the d block, and aug-cc-pwCVnZ less its highest diffuse shell for the heavier p block, with core potentials from Cu on. The d block's outer cores and the heavier p block's d shells are correlated, and other cores are frozen. On 14 small reactions of ours, the local approximation was 0.014 eV (0.6% of their mean size) from canonical CCSD(T) on average, and at most 0.04 eV (3%), and bound every complex a little too weakly.", "charges_and_bond_orders": "Charges, Wiberg's bond orders (both in intrinsic atomic orbitals) and frontier levels are ωB97M-V's in SMD. Atoms are numbered by their lines in that point's own structure, and angles are in degrees.", "free_energies": "A free energy adds to each method's energy the zero-point and thermal terms of a rigid rotor and harmonic oscillator, with Grimme's free-rotor entropy for soft modes, at 1 mol/L. Each state is the lowest arrangement that was found for it, with no symmetry number or entropy of conformers, so values are for one bond. Changes of conformer and of hydrogen bonds, the moves of protons away from an intermediate's centre or within the reactants' and products' complexes, and a metal's uptake of water are all taken to be fast.", "barriers_and_rates": "The barrier is the largest rise in free energy along the path, from the separate reactants, their complex, or any intermediate that is reached before that rise's top. B3LYP-D4, with estimated thermal terms, judges which minima off the path are so reached. But where such a minimum seemed deep enough to raise the barrier, and its way in lay within about 30 kJ/mol of that top, ωB97M-V at 25 °C settles it for all methods. Every method's barrier is along the path that is lowest by ωB97M-V, which needn't be its own lowest. Rates are Eyring's, with no tunnelling or recrossing. The continuum is that of pure water at 25 °C at every temperature, which is a rough stand-in for a hot or concentrated bath, and its own entropy is counted in the energy. Bringing molecules together costs a gas's entropy here, so a barrier from the separate reactants probably grows too fast with temperature, by roughly 15 kJ/mol in 100 K, and these rates give no reliable activation energy."}, "known_errors": "These calculations missed their check against measurements, in every method. On 31 measured rates of molecules in water, ωB97M-V's barriers are 13 kJ/mol (17%) off on average, which is over a hundredfold in rate. It orders 49 of 53 clearly different pairs of molecules' rates rightly, but its differences are about as far off as the measured ones are large. Against 19 etch rates of Si, Ge and their compounds, each taken as one site's barrier, it's 27 kJ/mol (30%) off, and orders only 16 of 21 clear pairs rightly, so it doesn't predict selectivities. Its 22 activation energies are 30 kJ/mol (51%) too low on average. No molecule tested an oxidation, fluoride's attack on Si, or any bond of Si or Ge but Si–O, and nothing tested HfO₂, ZrO₂, a low-k film or any III–V compound but AlN. For Si–O bonds, ωB97M-V's barriers are 13 kJ/mol (19%) too high on average for four methylsiloxanes with H₃O⁺ and OH⁻, but 30 (30%) too low against six etch rates of silica. In our own tests, three new searches in place of the one, with an earlier and less thorough way of following them up, moved 102 barriers by 4 kJ/mol (6%) on average, 13 of them by over 10, and by at most 26. Converging and vibrating the structures again in a triple-zeta basis on every atom moved 21 smaller cases' barriers by 1.2 kJ/mol (1.4%) on average, and by at most 4. The forces leave out the grid's response. Adding it, on a finer grid, moved 34 structures' free energies by 0.3 kJ/mol on average (0.4% of a typical barrier), and by at most 3.", "separate_reactants": {"about": "The zero of every level is the cluster alone at 1 mol/L, and the etchant together with its waters at 1 mol/L, each in the continuum.", "cluster": {"centre": "Si6", "centre's_charge": 1.98, "centre's_neighbours": [{"atoms": "Si6–O5", "group": "O(Si), which leaves", "length_ang": 1.624, "bond_order": 0.7, "charge": -1.03, "hydrogen_bonds_accepted": 0}, {"atoms": "Si6–O7", "group": "OH", "length_ang": 1.631, "bond_order": 0.75, "charge": -0.92, "hydrogen_bonds_accepted": 0, "angle_from_the_leaving_atom": 113}, {"atoms": "Si6–O8", "group": "OH", "length_ang": 1.633, "bond_order": 0.75, "charge": -0.92, "hydrogen_bonds_accepted": 0, "angle_from_the_leaving_atom": 106}, {"atoms": "Si6–O9", "group": "OH", "length_ang": 1.634, "bond_order": 0.76, "charge": -0.92, "hydrogen_bonds_accepted": 0, "angle_from_the_leaving_atom": 110}], "highest_filled_eV": -11.518, "lowest_empty_eV": 0.468}, "etchant_with_its_waters": {"molecules": "F⁻ + 3 H₂O", "highest_filled_eV": -11.043, "imaginary_modes_counted_as_real_per_cm": ["44i"]}}, "mechanism": "associative: the centre takes a new group, and the bond breaks afterwards", "lowest_path_found": [{"point": "the reactants' complex", "molecules": "Si₂H₆O₇ + F⁻ + 3 H₂O", "free_energy_at_25_C_kJ_per_mol": {"ωB97M-V": -4.4, "PBE0-D3(BJ)": -13.5, "r²SCAN-D4": -17.8, "LC-ωPBE-D3(BJ)": -1.1, "CCSD(T)": -0.2, "ωB97M-V in C-PCM": -13.8}, "energy_without_thermal_terms_by_ωB97M-V_kJ_per_mol": -86.6, "centre": "Si6", "centre's_charge": 1.94, "centre's_neighbours": [{"atoms": "Si6–O5", "group": "O(Si), which leaves", "length_ang": 1.632, "bond_order": 0.69, "charge": -1.03, "hydrogen_bonds_accepted": 0}, {"atoms": "Si6–O7", "group": "OH", "length_ang": 1.622, "bond_order": 0.78, "charge": -0.96, "hydrogen_bonds_accepted": 0, "angle_from_the_leaving_atom": 111}, {"atoms": "Si6–O8", "group": "OH", "length_ang": 1.632, "bond_order": 0.77, "charge": -0.95, "hydrogen_bonds_accepted": 0, "angle_from_the_leaving_atom": 108}, {"atoms": "Si6–O9", "group": "OH", "length_ang": 1.641, "bond_order": 0.74, "charge": -0.92, "hydrogen_bonds_accepted": 0, "angle_from_the_leaving_atom": 112}]}, {"point": "saddle 1", "what": "Between the two ends of its descents, Si6–F10 forms.", "unstable_mode_per_cm": "164i", "that_mode_mostly_changes": ["Si6–F10"], "free_energy_at_25_C_kJ_per_mol": {"ωB97M-V": 22.0, "PBE0-D3(BJ)": 25.2, "r²SCAN-D4": 15.0, "LC-ωPBE-D3(BJ)": 32.0, "CCSD(T)": 27.8, "ωB97M-V in C-PCM": 15.7}, "energy_without_thermal_terms_by_ωB97M-V_kJ_per_mol": -66.1, "centre": "Si6", "centre's_charge": 1.91, "centre's_neighbours": [{"atoms": "Si6–O5", "group": "O(Si), which leaves", "length_ang": 1.634, "bond_order": 0.69, "charge": -1.03, "hydrogen_bonds_accepted": 0}, {"atoms": "Si6–O7", "group": "OH", "length_ang": 1.657, "bond_order": 0.73, "charge": -0.92, "hydrogen_bonds_accepted": 0, "angle_from_the_leaving_atom": 119}, {"atoms": "Si6–O8", "group": "OH", "length_ang": 1.655, "bond_order": 0.73, "charge": -0.92, "hydrogen_bonds_accepted": 0, "angle_from_the_leaving_atom": 117}, {"atoms": "Si6–O9", "group": "OH", "length_ang": 1.698, "bond_order": 0.62, "charge": -0.9, "hydrogen_bonds_accepted": 1, "angle_from_the_leaving_atom": 96}, {"atoms": "Si6–F10", "group": "F", "length_ang": 2.13, "bond_order": 0.25, "charge": -0.65, "hydrogen_bonds_accepted": 2, "angle_from_the_leaving_atom": 84}]}, {"point": "intermediate 1", "what": "an adduct", "molecules": "Si₂H₆O₇F⁻ + 3 H₂O", "free_energy_at_25_C_kJ_per_mol": {"ωB97M-V": 8.9, "PBE0-D3(BJ)": 10.9, "r²SCAN-D4": 3.4, "LC-ωPBE-D3(BJ)": 17.0, "CCSD(T)": 10.5, "ωB97M-V in C-PCM": 0.6}, "energy_without_thermal_terms_by_ωB97M-V_kJ_per_mol": -80.8, "centre": "Si6", "centre's_charge": 1.91, "centre's_neighbours": [{"atoms": "Si6–O5", "group": "O(Si), which leaves", "length_ang": 1.756, "bond_order": 0.53, "charge": -1.03, "hydrogen_bonds_accepted": 1}, {"atoms": "Si6–O7", "group": "OH", "length_ang": 1.679, "bond_order": 0.7, "charge": -0.93, "hydrogen_bonds_accepted": 0, "angle_from_the_leaving_atom": 92}, {"atoms": "Si6–O8", "group": "OH", "length_ang": 1.69, "bond_order": 0.67, "charge": -0.89, "hydrogen_bonds_accepted": 1, "angle_from_the_leaving_atom": 91}, {"atoms": "Si6–O9", "group": "OH", "length_ang": 1.692, "bond_order": 0.66, "charge": -0.88, "hydrogen_bonds_accepted": 1, "angle_from_the_leaving_atom": 90}, {"atoms": "Si6–F10", "group": "F", "length_ang": 1.737, "bond_order": 0.48, "charge": -0.66, "hydrogen_bonds_accepted": 0, "angle_from_the_leaving_atom": 179}]}, {"point": "saddle 2", "what": "Between the two ends of its descents, Si6–O5 breaks.", "unstable_mode_per_cm": "125i", "that_mode_mostly_changes": ["O5–Si6"], "free_energy_at_25_C_kJ_per_mol": {"ωB97M-V": 49.9, "PBE0-D3(BJ)": 49.4, "r²SCAN-D4": 39.9, "LC-ωPBE-D3(BJ)": 61.9, "CCSD(T)": 52.6, "ωB97M-V in C-PCM": 40.8}, "energy_without_thermal_terms_by_ωB97M-V_kJ_per_mol": -39.5, "centre": "Si6", "centre's_charge": 1.94, "centre's_neighbours": [{"atoms": "Si6–O5", "group": "O(Si), which leaves", "length_ang": 2.353, "bond_order": 0.2, "charge": -1.07, "hydrogen_bonds_accepted": 1}, {"atoms": "Si6–O7", "group": "OH", "length_ang": 1.635, "bond_order": 0.77, "charge": -0.93, "hydrogen_bonds_accepted": 0, "angle_from_the_leaving_atom": 87}, {"atoms": "Si6–O8", "group": "OH", "length_ang": 1.637, "bond_order": 0.76, "charge": -0.92, "hydrogen_bonds_accepted": 0, "angle_from_the_leaving_atom": 85}, {"atoms": "Si6–O9", "group": "OH", "length_ang": 1.66, "bond_order": 0.7, "charge": -0.9, "hydrogen_bonds_accepted": 1, "angle_from_the_leaving_atom": 78}, {"atoms": "Si6–F10", "group": "F", "length_ang": 1.644, "bond_order": 0.56, "charge": -0.63, "hydrogen_bonds_accepted": 0, "angle_from_the_leaving_atom": 174}]}, {"point": "the products' complex", "molecules": "SiH₄O₄ + SiH₂O₃F⁻ + 3 H₂O", "free_energy_at_25_C_kJ_per_mol": {"ωB97M-V": 23.1, "PBE0-D3(BJ)": 15.9, "r²SCAN-D4": 8.3, "LC-ωPBE-D3(BJ)": 32.7, "CCSD(T)": 24.7, "ωB97M-V in C-PCM": 15.5}, "energy_without_thermal_terms_by_ωB97M-V_kJ_per_mol": -64.3, "centre": "Si6", "centre's_charge": 1.93, "centre's_neighbours": [{"atoms": "Si6–O5", "group": "OH(Si), which leaves", "length_ang": 3.596, "bond_order": 0, "charge": -0.96, "hydrogen_bonds_accepted": 0}, {"atoms": "Si6–O7", "group": "OH", "length_ang": 1.665, "bond_order": 0.68, "charge": -0.9, "hydrogen_bonds_accepted": 1}, {"atoms": "Si6–O8", "group": "O", "length_ang": 1.577, "bond_order": 0.98, "charge": -1.08, "hydrogen_bonds_accepted": 2}, {"atoms": "Si6–O9", "group": "OH", "length_ang": 1.632, "bond_order": 0.76, "charge": -0.95, "hydrogen_bonds_accepted": 0}, {"atoms": "Si6–F10", "group": "F", "length_ang": 1.63, "bond_order": 0.59, "charge": -0.6, "hydrogen_bonds_accepted": 0}]}], "barrier": {"at_25_C_kJ_per_mol": {"ωB97M-V": 54.3, "PBE0-D3(BJ)": 62.9, "r²SCAN-D4": 57.6, "LC-ωPBE-D3(BJ)": 63.0, "CCSD(T)": 52.8, "ωB97M-V in C-PCM": 54.6}, "range_over_the_methods_kJ_per_mol": 10.2, "that_range_as_percent_of_ωB97M-V's_barrier": 19, "by_ωB97M-V_it_runs": "from the reactants' complex to saddle 2", "its_parts_by_ωB97M-V_kJ_per_mol": {"energy_in_a_vacuum": 30.2, "the_continuum": 16.9, "zero_point_energy": 4.1, "thermal_enthalpy": -2.5, "minus_T_times_entropy": 5.5}, "the_same_rise_by_the_structures'_B3LYP-D4_kJ_per_mol": 74.1}, "rates": [{"celsius": 25, "barrier_by_ωB97M-V_kJ_per_mol": 54.3, "log10_of_the_rate_per_second_with_1_mol_per_L_of_etchant": {"ωB97M-V": 3.3, "PBE0-D3(BJ)": 1.8, "r²SCAN-D4": 2.7, "LC-ωPBE-D3(BJ)": 1.8, "CCSD(T)": 3.5, "ωB97M-V in C-PCM": 3.2}, "log10_of_the_dilute_rate_constant_from_the_separate_reactants_by_ωB97M-V_L_per_mol_s": 4.1}, {"celsius": 80, "barrier_by_ωB97M-V_kJ_per_mol": 63.3, "log10_of_the_rate_per_second_with_1_mol_per_L_of_etchant": {"ωB97M-V": 3.5, "PBE0-D3(BJ)": 3.5, "r²SCAN-D4": 4.2, "LC-ωPBE-D3(BJ)": 1.7, "CCSD(T)": 3.1, "ωB97M-V in C-PCM": 4.7}}], "net_reaction": {"about": "That bond's reaction with the neutral reagent, between separate molecules in the continuum with no explicit water, each at 1 mol/L but for water, which is pure. Against eight measured equilibria, ωB97M-V's net reactions are 28 kJ/mol (109%) too favourable for the four in which HF replaces a borate's OH, and 6 (47%) off on average for the rest. Against the NBS tables (Wagman et al., J. Phys. Chem. Ref. Data 11, Suppl. 2, 1982), ωB97M-V in SMD hydrates a lone HF 14 kJ/mol (43%) too weakly, and a water 4 kJ/mol (16%) too strongly, which by itself makes the side with HF too high.", "smiles": "F + O[Si](O)(O)O[Si](O)(O)O >> O[Si](O)(O)F + O[Si](O)(O)O", "free_energy_at_25_C_kJ_per_mol": {"ωB97M-V": -34.1, "PBE0-D3(BJ)": -32.7, "r²SCAN-D4": -37.0, "LC-ωPBE-D3(BJ)": -31.2, "CCSD(T)": -33.4, "ωB97M-V in C-PCM": -30.8}, "energy_without_thermal_terms_by_ωB97M-V_kJ_per_mol": -21.6}, "other_saddles_or_held_points": {"about": "These are the structures' own B3LYP-D4 energies, with no thermal terms, above the reactants' complex. None is on the paths above.", "list": [{"between": ["the products' complex", "an adduct"], "is_a_saddle": true, "energy_kJ_per_mol": 88.8, "changing_bonds_ang": ["O–Si 2.13"]}, {"between": ["intermediate 1", "an adduct"], "is_a_saddle": true, "energy_kJ_per_mol": 99.8, "changing_bonds_ang": ["O–H 1.21", "O–H 1.21"]}]}, "starts_in_the_search": 10183, "series": ["Si–OSi(OH)₃, with OH or F on the centre, in which what changes is the number of F groups on the centre", "Si(OH)–OSi(OH)₃, with OH or OSi(OH)₃ on the centre, in which what changes is the number of OSi(OH)₃ groups on the centre", "Si(OH)₃ bound to another Si through O, in which what changes is the group that leaves", "Si(OH)₃ bound to a glass's dopant through O, in which what changes is the group that leaves", "Si–OSi(OH)₃, with OH or CH₃ on the centre, in which what changes is the number of CH₃ groups on the centre", "M(OH)₃–OM(OH)₃, in which what changes is the element M", "M(OH)₃–OSi(OH)₃, in which what changes is the element M", "Si(OH)₃–OSi(OH)₃ with each etchant"], "structures_ang": {"the separate cluster": ["O -1.557 0.473 2.389", "Si -0.546 -0.387 1.442", "O -1.241 -1.705 0.764", "O 0.661 -0.760 2.476", "O -0.027 0.503 0.187", "Si 0.542 0.548 -1.333", "O -0.601 0.223 -2.450", "O 1.672 -0.627 -1.416", "O 1.112 2.045 -1.658", "H -2.380 0.815 2.008", "H -1.608 -2.391 1.341", "H 1.400 -1.299 2.157", "H -1.300 0.872 -2.620", "H 2.145 -0.771 -2.250", "H 1.728 2.463 -1.038"], "the reactants' complex": ["O 1.001 2.189 -1.217", "Si 0.648 1.803 0.323", "O -0.942 1.917 0.670", "O 1.477 2.916 1.196", "O 1.147 0.300 0.707", "Si 1.712 -1.173 0.286", "O 1.286 -1.548 -1.234", "O 1.206 -2.236 1.416", "O 3.352 -1.211 0.255", "F -1.107 -1.111 -1.949", "O -1.323 -1.902 2.250", "O -2.264 -0.376 0.196", "O -0.584 1.149 -3.087", "H 0.408 1.829 -1.936", "H -1.495 1.104 0.517", "H 1.472 2.838 2.161", "H 0.332 -1.396 -1.523", "H 0.279 -2.126 1.763", "H 3.822 -1.146 1.099", "H -1.369 -1.356 3.049", "H -1.723 -1.346 1.534", "H -1.861 -0.695 -0.671", "H -3.221 -0.337 0.056", "H -1.411 1.645 -3.175", "H -0.841 0.270 -2.686"], "saddle 1": ["O 2.304 -1.684 0.970", "Si 0.734 -1.390 0.642", "O -0.148 -1.933 1.909", "O 0.356 -2.176 -0.745", "O 0.476 0.206 0.479", "Si 0.138 1.483 -0.481", "O -0.118 1.241 -2.100", "O -0.523 2.810 0.256", "O 1.734 2.050 -0.599", "F -1.870 0.786 -0.351", "O -2.174 -1.560 -1.519", "O -2.381 -0.391 1.966", "O 3.780 0.338 -0.061", "H 2.932 -0.995 0.624", "H -1.014 -1.461 2.023", "H -0.570 -2.047 -1.075", "H -1.019 0.960 -2.314", "H -1.476 2.716 0.400", "H 1.886 2.789 -1.204", "H -2.169 -0.669 -1.086", "H -2.842 -2.073 -1.039", "H -3.226 -0.856 1.868", "H -2.245 0.086 1.107", "H 3.077 1.008 -0.261", "H 4.357 0.764 0.591"], "intermediate 1": ["O -1.892 1.370 1.518", "Si -1.297 -0.081 1.050", "O -2.268 -0.639 -0.150", "O -1.351 -1.046 2.381", "O 0.229 0.011 0.507", "Si 1.787 -0.779 0.683", "O 2.589 0.694 0.788", "O 1.264 -1.572 2.081", "O 1.575 -1.513 -0.826", "F 3.331 -1.563 0.828", "O 0.158 1.715 -1.683", "O -0.817 -2.021 -1.971", "O -1.913 3.140 -0.564", "H -1.988 2.047 0.800", "H -1.810 -1.173 -0.850", "H -0.458 -1.430 2.543", "H 1.980 1.445 0.772", "H 1.922 -2.165 2.471", "H 2.313 -2.082 -1.085", "H 0.995 2.202 -1.719", "H 0.265 1.080 -0.935", "H 0.085 -1.833 -1.601", "H -0.833 -1.578 -2.833", "H -1.176 2.710 -1.066", "H -2.690 3.061 -1.138"], "saddle 2": ["O 2.264 0.242 -1.537", "Si 0.961 0.778 -0.694", "O 0.361 1.969 -1.657", "O 1.452 1.466 0.755", "O -0.075 -0.354 -0.263", "Si -1.792 -0.192 1.337", "O -0.874 0.939 2.080", "O -1.480 -1.773 1.626", "O -2.582 0.212 -0.067", "F -3.101 -0.055 2.323", "O 3.253 -2.114 -0.546", "O 0.642 -2.789 0.023", "O -2.068 2.925 -0.755", "H 2.696 -0.578 -1.190", "H -0.498 2.368 -1.376", "H 1.893 2.328 0.732", "H 0.010 1.159 1.708", "H -0.745 -2.211 1.150", "H -1.987 0.021 -0.815", "H 2.376 -2.485 -0.280", "H 3.742 -2.001 0.283", "H 0.391 -1.832 -0.222", "H 0.267 -3.350 -0.673", "H -2.648 3.262 -1.454", "H -2.460 2.066 -0.490"], "the products' complex": ["O 0.378 0.301 2.834", "Si -0.839 -0.333 1.947", "O -1.395 0.840 0.937", "O -1.953 -0.754 3.076", "O -0.400 -1.652 1.099", "Si 1.017 -0.629 -2.044", "O -0.461 -1.239 -2.508", "O 1.476 -1.087 -0.606", "O 0.915 0.976 -2.320", "F 2.045 -1.161 -3.192", "O 0.657 2.461 -0.081", "O -2.581 0.113 -1.345", "O 2.440 0.654 1.101", "H 1.216 0.465 2.331", "H -1.869 0.559 0.105", "H -2.835 -1.021 2.778", "H -0.600 -2.192 -2.394", "H 0.326 -1.493 0.405", "H 0.810 1.568 -1.527", "H 1.415 2.052 0.388", "H -0.123 2.006 0.309", "H -1.889 -0.415 -1.809", "H -3.313 -0.505 -1.197", "H 3.379 0.526 1.299", "H 2.185 -0.041 0.416"]}, "run_times": ["search by a learned potential (OrbMol-v2) plus a model of solvation (25 atoms): 880 s on 32 vCPUs (AMD EPYC).", "convergence of saddles, with the descents to their ends, by B3LYP-D4 in C-PCM water, in PySCF, 4 runs (25 atoms): 439 to 947 s each on 8 vCPUs (AMD EPYC, Intel Xeon).", "relaxation of the lowest candidates by B3LYP-D4 in C-PCM water, in PySCF, 4 runs (15 to 25 atoms): 308 to 511 s each on 8 vCPUs (AMD EPYC, Intel Xeon).", "vibrations by B3LYP-D4 in C-PCM water, in PySCF, 6 runs (15 to 25 atoms): 172 to 1,326 s each on 16 vCPUs (AMD EPYC, Intel Xeon).", "search by a learned potential (OrbMol-v2) plus a model of solvation, 2 runs (10 to 15 atoms): 152 to 170 s each on 16 vCPUs (AMD EPYC, Intel Xeon).", "relaxation of the lowest candidates by B3LYP-D4 in C-PCM water, in PySCF, 4 runs (2 to 10 atoms): 12 to 149 s each on 4 vCPUs (AMD EPYC, Intel Xeon).", "vibrations by B3LYP-D4 in C-PCM water, in PySCF, 4 runs (2 to 10 atoms): 7 to 75 s each on 4 vCPUs (AMD EPYC, Intel Xeon).", "search by a learned potential (OrbMol-v2) plus a model of solvation, 3 runs (2 to 9 atoms): 11 to 208 s each on 4 vCPUs (AMD EPYC).", "def2-TZVPD single points in PySCF, in four functionals in SMD water, and in ωB97M-V also in C-PCM and a vacuum, 10 runs (2 to 25 atoms): 11 to 806 s each on 4 vCPUs (AMD EPYC, Intel Xeon)."]}